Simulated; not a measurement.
{"formula": "K3Na3PbI8", "space_group": "R-3m", "property": "Bader charges", "method": {"name": "r²SCAN+rVV10, with Bader's analysis of the density", "program": "our DFT code", "known_error": "In our tests on over 100 crystals, our DFT code's and VASP's mean charges of an element differed by 0.01 e in the median, and by about 0.3 e at most, in perchlorates, where our DFT code's match a calculation with all the electrons."}, "notes": ["Sites are numbered by element in the order of the structure's list, and are given only where an element's atoms differ by 0.05 e or more.", "A Bader charge is not an oxidation state: in a salt it's usually smaller, and in an alloy it also counts how the atoms share the space.", "Our own script averages the atoms' charges, and gives any maximum of the density on a bond between two like atoms of a non-metal or metalloid to those atoms.", "The values leave out spin–orbit coupling.", "The remaining notes are on the crystal's structure and ground state.", "Without spin–orbit coupling, the gap in r²SCAN+rVV10 of a halide of Tl or Pb is typically about 10% too narrow.", "With spin–orbit coupling a gap in r²SCAN+rVV10 is usually too narrow, so it needn't be nearer the real one than the gap without."], "structure": {"cell": {"a": 9.291, "c": 23.872}, "sites": [["K", "9d", 0.5, 0, 0.5], ["Na", "9e", 0.5, 0, 0], ["Pb", "3a", 0, 0, 0], ["I", "6c", 0, 0, 0.2583], ["I", "18h", 0.1681, 0.8319, 0.0754]], "relaxed_in": "r²SCAN+rVV10", "starting_structure": "a calculated one from the Alexandria database"}, "values": {"mean_charges_e": {"K": 0.82, "Na": 0.87, "Pb": 1.0, "I": -0.76}, "charges_of_unlike_sites_e": {"I1": -0.84, "I2": -0.73}, "mean_basin_volumes_Å3": {"K": 22.4, "Na": 10.4, "Pb": 27.1, "I": 57.3}}, "ground_state": {"method": "r²SCAN+rVV10", "program": "our DFT code", "energy_above_hull_meV_per_atom": 9, "magnetic_order": "none"}, "run_times": {"this_property": ["Our DFT code, r²SCAN+rVV10 single point with Bader charges (15 atoms, 4×4×4 k-mesh): 62 s on 4 vCPUs (Intel Xeon)."]}}